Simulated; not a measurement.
{"film": "amorphous In–Ga–Zn oxide (In:Ga:Zn = 5:1:3)", "defect": "one added H", "method": "Plane-wave PAW DFT in VASP 6.6.1, with the potentials In_d, Ga_d_GW, Zn, O and H, at 450 eV, in a periodic amorphous cell of about 72 metal atoms, made self-consistent at the one k-point (¼, ¼, ¼). Each run begins with a rough one in PBEsol, which in a charged cell gives a BRMIX warning, as it starts from neutral atoms. Every run is a single point at a structure that r²SCAN relaxed in our DFT code, in a cell that a learned potential had quenched. A defect's structure is a minimum from a search about one site. It needn't be the lowest there, nor its charge the stable one. The cell has one defect for about 100 O, and a uniform background cancels any charge. Its O are matched to the perfect film's by the least movement, which also names any vacant site, and a distance from the defect is from the nearest of that site and its H. r²SCAN and LAK are meta-GGAs, and HSE06 is a screened hybrid. A quadrupole coupling, as NMR sees it, is C_Q = eQV_zz/h, where V_zz is the largest principal value in size of the electric field gradient at the nucleus, with the atoms at rest and no spin. η is that tensor's asymmetry, from 0 to 1, and near 1 the sign of C_Q means little. Q is 2.85783 for ²H, −25.58 for ¹⁷O, 772 for ¹¹⁵In, 107 for ⁷¹Ga and 122 for ⁶⁷Zn, in mb (Pyykkö, Mol. Phys. 116, 1328, 2018), the last good to 8%. The cores are frozen, so their polarisation is left out. The atoms described are any H, any hydroxyl's O, the nearest metal to any H on metal and, where electrons are trapped, the nearby metal or pair of metals whose spheres gain most s electrons in r²SCAN. Beside an H, those must also match the metals that hold the electrons in our DFT code. If that leaves no O or no metal, the most changed one is added, which is that within 4 Å whose 1s level the defect moves most, up or down. In, Ga and Zn count as bonded to O within 2.65, 2.35 and 2.5 Å, and to H within 2.45, 2.2 and 2.25, and H to O within 1.3.", "film's_making": "The film is modelled by 6 cubic, periodic and stoichiometric cells of 168 atoms, with no surface and no hydrogen of their own. A learned potential cooled each from a melt, at 10 K/ps from 1,900 to 700 K, at no pressure. 2 more of this film's cells were dropped for beginning to crystallise. r²SCAN relaxed the cells to zero pressure, though a cube keeps a shear stress of about 1 GPa, and aged them: it put a vacancy (neutral, and +2) or a proton at each O, or a hydride beside each metal atom, relaxed, undid that and relaxed again, and kept any form that was over 0.04 eV lower with no O–O or metal–metal bond. A wider search can still find lower ones. A sputtered or ALD film isn't made so, and its structure may differ.", "known_errors": "Against PySCF's r²SCAN with all electrons in 11 small molecules, the gradients at In, Ga and Zn were on average 10 to 12% too small with the usual potentials, and 2 to 4% with semicore ones, which free the next s and p shells. With either they were about 4% too small at O, and 3% too large at H. In four cells of amorphous InGaZnO₄, semicore potentials raised In's by 10%, Ga's by 9% and Zn's by 4%. No value here is corrected for that. In five defects' cells with the usual potentials, a cutoff of 600 eV or four k-points moved an element's in r²SCAN by under 1% on average. No larger cell was tried, and no second code has repeated a film.", "lab_check": "Against seven measured couplings of Zn, Ga and O in crystalline oxides and hydroxides, r²SCAN's median miss was 20%, which misses our bar of 15%, LAK's 20% and HSE06's 18%. r²SCAN's were 20 to 26% too small at three Ga, 43% at the one Zn, and up to 17% too large at three O. With semicore potentials, which we tried afterwards, its median miss was 18%. We found none at In or H, or in a film.", "series": "Quadrupole couplings: added H atoms in amorphous In–Ga–Zn oxide (In:Ga:Zn = 5:1:3)", "cell": {"name": "cell 6, site 130", "atoms_with_no_defect": "In40 Ga8 Zn24 O96", "side_Å": 12.89, "film's_density_g/cm³": 6.31}, "charge": "−1", "hydrogen_is": "H on metal", "atoms_within_4_Å_of_the_defect_or_described_below,_by_their_numbers_in_this_cell,_xyz_in_Å": "H 168: 0.00 0.00 0.00; Zn 58: -0.43 -0.24 1.61; In 22: 1.01 1.33 -0.89; O 74: 0.32 -2.27 0.69; O 159: -0.92 2.42 -0.22; Zn 69: -0.85 -2.32 -0.86; O 130: 1.76 1.68 1.11; O 114: -0.36 -1.35 -2.38; O 153: -2.35 0.50 1.50; O 102: 2.21 -0.19 -1.99; In 5: 2.36 -2.05 0.50; O 119: -0.14 1.07 3.08; O 155: -2.76 -1.74 -0.47; In 38: -0.01 2.77 1.84; Ga 45: -1.04 0.10 -3.16; O 136: 0.24 1.46 -3.00; O 165: -1.28 -1.69 2.66; Zn 57: -2.80 -1.42 1.41; Zn 53: 1.47 -1.98 -2.73; O 109: 3.69 -0.42 0.37; In 35: -3.02 2.17 0.47; Zn 50: 1.84 0.63 3.24; O 91: 2.67 -1.13 2.64; O 156: -2.76 0.61 -2.73; O 134: 1.93 3.21 -1.38", "about_this_form": ["This form came from a search for H on metal, which usually isn't the lowest at this charge: in r²SCAN a hydroxyl beside a metal–metal bond is often lower.", "The film doesn't go back once this defect is undone, so its changes include a lasting rearrangement."], "nuclei": [{"nucleus": "²H of atom 168", "is": "an H on metal", "neighbours_(and_how_many_O_each_metal_has)": "Zn at 1.68 Å (4 O), In at 1.89 Å (5 O); nearest O at 2.40 and 2.60 Å", "C_Q_MHz": {"r²SCAN": 0.063, "LAK": 0.065, "HSE06": 0.066}, "η": {"r²SCAN": 0.28, "LAK": 0.29, "HSE06": 0.28}}, {"nucleus": "¹⁷O of atom 130", "is": "the most changed O within 4 Å", "neighbours_(and_how_many_O_each_metal_has)": "In at 2.14 Å (6 O), In at 2.17 Å (5 O), In at 2.20 Å (6 O), Zn at 2.38 Å (5 O)", "from_the_defect_Å": 2.68, "in_the_perfect_film": "In at 2.12 Å (6 O), In at 2.24 Å (6 O), In at 2.24 Å (6 O), Zn at 2.48 Å (5 O)", "moved_from_there_Å": 0.35, "in_the_perfect_film_in_r²SCAN": {"C_Q_MHz": 2.94, "η": 0.68}, "C_Q_MHz": {"r²SCAN": 3.86, "LAK": 3.6, "HSE06": 4.07}, "η": {"r²SCAN": 0.52, "LAK": 0.54, "HSE06": 0.55}}, {"nucleus": "⁶⁷Zn of atom 58", "is": "the nearest metal to an H on metal", "neighbours": "O at 1.98, 2.00, 2.06 and 2.35 Å; H at 1.68 Å; nearest metal Zn at 2.65 Å", "from_the_defect_Å": 1.68, "in_the_perfect_film": "O at 1.96, 1.97, 2.03 and 2.05 Å; nearest metal Zn at 2.68 Å", "moved_from_there_Å": 0.23, "in_the_perfect_film_in_r²SCAN": {"C_Q_MHz": -20.4, "η": 0.68}, "C_Q_MHz": {"r²SCAN": 17.3, "LAK": 17.9, "HSE06": 17.6}, "η": {"r²SCAN": 0.67, "LAK": 0.7, "HSE06": 0.71}}], "other_atoms_within_4_Å": {"columns": "the atom (and its neighbours), its distance from the defect in Å, C_Q in MHz in the perfect film in r²SCAN, the same here in r²SCAN, LAK and HSE06, and η here in r²SCAN", "rows": ["In 22 (5 O and 1 H, was 6 O) 1.89 181 179 178 188 0.67", "O 74 (In2Zn2) 2.40 2.47 -3.63 -3.51 -3.77 0.96", "O 159 (In4) 2.60 2.35 2.52 2.36 2.65 0.05", "Zn 69 (4 O) 2.62 -24.4 -14.0 -14.2 -14.6 0.84", "O 114 (GaZn2, was InGaZn) 2.76 5.42 4.45 4.20 4.59 0.87", "O 153 (In2Zn2) 2.84 1.92 2.51 2.39 2.64 0.64", "O 102 (In2Zn2) 2.98 2.63 -2.33 -2.33 -2.35 0.73", "In 5 (5 O) 3.16 231 -243 -240 -256 0.82", "O 119 (In2Zn3, was InZn3) 3.26 2.47 1.98 1.90 2.07 0.61", "O 155 (In2Zn2) 3.30 1.19 -1.44 -1.34 -1.48 0.47", "In 38 (6 O) 3.32 -170 -145 -144 -152 0.20", "Ga 45 (4 O) 3.33 21.0 9.6 9.8 10.3 0.94", "O 136 (In2GaZn) 3.35 3.66 3.51 3.31 3.66 0.30", "O 165 (In2Zn2) 3.40 -1.93 -2.24 -2.07 -2.35 0.28", "Zn 57 (5 O, was 4 O) 3.44 -19.1 -18.4 -18.7 -19.1 0.65", "Zn 53 (4 O) 3.68 18.3 21.7 22.2 21.9 0.53", "O 109 (In3Zn) 3.73 -2.77 -2.76 -2.64 -2.91 0.91", "In 35 (5 O) 3.75 -351 -369 -367 -392 0.69", "Zn 50 (5 O) 3.78 9.6 -7.4 -7.6 -7.6 0.62", "O 91 (In2Zn2) 3.92 2.24 -2.14 -2.09 -2.20 0.78", "O 156 (InGaZn) 3.93 4.07 4.42 4.07 4.63 0.83", "O 134 (In3) 3.99 4.22 4.03 3.73 4.30 0.26"]}, "run_times": ["r²SCAN ground state, with core levels and field gradients, in VASP, 2 runs (168 to 169 atoms): 597 to 766 s each on 16 vCPUs (AMD EPYC, Intel Xeon).", "LAK ground state, with core levels and field gradients, in VASP (169 atoms): 920 s on 16 vCPUs (Intel Xeon).", "HSE06 ground state, with core levels and field gradients, in VASP (169 atoms): 3,217 s on 16 vCPUs (AMD EPYC)."]}